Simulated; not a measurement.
{"formula": "CsAgAsSe3", "space_group": "C2/m", "property": "orbital make-up of the electronic states", "method": {"name": "r²SCAN+rVV10, with Löwdin's projections of the states", "program": "our DFT code", "known_error": "In our tests on 61 crystals, our DFT code and VASP agreed within 0.05 eV on a centre and 1 point on a share nine times in ten, but another choice of orbitals often changes a share by 10 to 60% of itself, and typically moves a centre by 0.1 eV, or by 0.3 for an early metal's d and 0.7 for a metal's p."}, "notes": ["Our DFT code projects the states on free atoms' orbitals, made orthogonal by Löwdin's method, and our own script averages over energy, so counts and shares are approximate.", "A shell's centre is the mean energy of the middle 80% of its filled states, over all its element's atoms, and its marks are the means around their 10% and 90% points. Its count includes its share of the bonds, so a formally empty shell has one too.", "Energies are from the valence-band top, and states are counted down to −12 eV, or −17 for Cs 5p, As 4s, As 4p and Se 4p. A shell may have gaps between its marks, so its centre is a mean and needn't be a level. Weight in a distant band can pull a mark far out, and the centre too.", "The shares of the highest filled and the lowest empty state are means over any states that are degenerate with them. Those within 0.3 eV can differ, since a flatter band nearby can outweigh that state.", "The rest of the states lies in shells that aren't named, such as most elements' outer s, or in no orbital, as between the atoms. Most metals' empty p shells aren't projected on, so their neighbours' counts and shares take in part of that weight.", "The empty d shell of Cs isn't projected on, so the other atoms' shares take in part of that weight.", "These states are calculated without spin–orbit coupling, which would split Cs 5p and Se 4p.", "The remaining notes are on the crystal's structure and ground state.", "r²SCAN+rVV10 puts Cu's and Ag's filled d levels too high, so such a compound's gap is typically 0.6 to 1.1 eV too narrow, and can close."], "structure": {"cell": {"a": 12.626, "b": 7.533, "c": 8.683, "beta": 118.43}, "sites": [["Cs", "4i", 0.2088, 0, 0.7361], ["Ag", "4g", 0, 0.2164, 0], ["As", "4i", 0.4648, 0, 0.3371], ["Se", "4i", 0.2594, 0, 0.1875], ["Se", "8j", 0.0618, 0.243, 0.3162]], "relaxed_in": "r²SCAN+rVV10", "starting_structure": "a calculated one from the Alexandria database"}, "values": {"filled_shells": {"Cs 5p": {"electrons_per_atom": 6.0, "centre_eV": -7.52, "lower_mark_eV": -7.6, "upper_mark_eV": -7.2}, "Ag 4d": {"electrons_per_atom": 9.8, "centre_eV": -3.52, "lower_mark_eV": -4.4, "upper_mark_eV": -2.4}, "As 4s": {"electrons_per_atom": 1.5, "centre_eV": -12.06, "lower_mark_eV": -15.0, "upper_mark_eV": -7.4}, "As 4p": {"electrons_per_atom": 2.9, "centre_eV": null, "lower_mark_eV": null, "upper_mark_eV": -2.1}, "Se 4p": {"electrons_per_atom": 4.6, "centre_eV": -1.91, "lower_mark_eV": -5.3, "upper_mark_eV": -0.4}}, "shares_within_0.3_eV_of_the_valence_band_top_percent": {"Se 4p": 90, "Ag 4d": 4, "As 4p": 2, "the rest": 4}, "shares_within_0.3_eV_of_the_conduction_band_bottom_percent": {"Se 4p": 58, "As 4s": 19, "As 4p": 5, "Ag 4d": 3, "the rest": 15}, "shares_of_the_highest_filled_state_percent": {"Se 4p": 94, "Ag 4d": 4, "the rest": 1}, "shares_of_the_lowest_empty_state_percent": {"Se 4p": 56, "As 4s": 19, "As 4p": 6, "Ag 4d": 3, "the rest": 17}}, "ground_state": {"method": "r²SCAN+rVV10", "program": "our DFT code", "energy_above_hull_meV_per_atom": 47, "magnetic_order": "none"}, "notes_on_the_results": {"notes": ["Part of As 4p lies far down, among the s bands, which pull its lower mark down to −12.6 eV, and can pull its centre too, which comes out at −5.33 eV, so neither is given as a value.", "The highest energy at which Cs 5p holds most of the states is −7.30 eV, and the next band begins 1.75 eV above that."]}, "run_times": {"this_property": ["Our DFT code, r²SCAN+rVV10 single point with density of states (12 atoms, 100 k-points, 648-point k-mesh for the density of states): 28 s on 16 vCPUs (AMD EPYC)."]}}